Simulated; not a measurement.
{"formula": "RbKRuO4", "space_group": "P2_1/m", "property": "Mössbauer parameters", "of": {"nucleus": "99Ru"}, "method": {"name": "r²SCAN", "program": "dft", "known_error": "In our tests its isomer shifts missed 11 measured ones by 0.06 mm/s on average, of a range of 1.9."}, "notes": ["The parameters are for atoms at rest. Velocities are for the γ ray of 89.4 keV. The coupling is eQVzz, for the excited level's tabulated quadrupole moment Q of +231 mb (Stone, IAEA, INDC(NDS)-0833, 2021).", "The hyperfine field rests on the calculated magnetic order, leaves out its orbital and dipolar parts, which can be as large, and isn't given as a value. In our tests on two oxides, with parallel spins, it was 0.9 and 2.9 times the measured one.", "The isomer shift is against Ru metal, from the density at the nucleus by a straight line that is fitted to the measured shifts of 11 sites. Four of those are complex ions, which we calculated in salts of our own choice. We haven't compared this nucleus's calculated couplings with measured ones.", "The gradients are those of the magnetic state, whose order, uneven filling of the orbitals or slight distortion can give a site a gradient or an asymmetry that the structure's symmetry forbids.", "The gradient at Ru depends on how its open d shell is filled, which spin–orbit coupling, left out here, can change. In our tests on four salts of Fe with nearly degenerate d orbitals, the splittings were mostly 1.6 to 3 times too large.", "The remaining notes are on the crystal's structure and ground state.", "r²SCAN can choose the wrong magnetic order, or give one to a crystal that really has none."], "caution": "The crystal's structure or ground state is in some doubt; see the notes after the results.", "values": {"sites": {"Ru": {"isomer_shift_mm_per_s": 0.46, "quadrupole_coupling_mm_per_s": -0.11, "Vzz_1e21_V_per_m2": -1.4, "asymmetry": 0.57, "Vzz_axis": "at 44° to its shortest bond (to O)", "contact_hyperfine_field_T": null}}}, "structure": {"cell": {"a": 6.389, "b": 6.234, "c": 7.615, "beta": 109.21}, "sites": [["Rb", "2e", 0.2016, 0.25, 0.4351], ["K", "2e", 0.3077, 0.25, 0.9605], ["Ru", "2e", 0.7503, 0.25, 0.8081], ["O", "2e", 0.9066, 0.25, 0.0473], ["O", "2e", 0.9224, 0.25, 0.6673], ["O", "4f", 0.4342, 0.5274, 0.2421]], "relaxed_in": "r²SCAN", "starting_structure": "a calculated one from the Alexandria database"}, "ground_state": {"method": "r²SCAN", "program": "dft", "energy_above_hull_meV_per_atom": 40, "magnetic_order": "antiferromagnetic"}, "notes_on_the_results": {"notes": ["At Ru the calculation gives a contact hyperfine field of size 29.8 T.", "By Löwdin's projections, Ru's d orbitals hold 6.01 electrons, and dxy + dx²−y² − (dxz + dyz)/2 − dz² is +0.02, with z along the axis of Vzz. These counts move charge from anions to cations, so they compare only between sites with like neighbours, and to about 0.03 electron. A positive imbalance makes Vzz more positive, but uneven p orbitals, which aren't counted, often outweigh it.", "The remaining notes are on the crystal's structure and ground state.", "Without a U, the gap in r²SCAN of a compound with moments on an open d shell can be several times too narrow.", "The ground state leaves out spin–orbit coupling, which is strong on Ru, and can change or remove the moments, and with them the order and any gap."]}, "run_times": {"this_property": ["r²SCAN single point with electric field gradients (28 atoms, 75 k-points, spin-polarised): 20 s on 16 vCPUs (AMD EPYC).", "r²SCAN single point (28 atoms, 75 k-points, spin-polarised): 49 s on 16 vCPUs (Intel Xeon).", "Together these used 18 vCPU-minutes."]}}